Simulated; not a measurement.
{"formula": "AgCuGa2Te2Se2", "space_group": "C2", "property": "point defect", "of": {"defect": "Te vacancy"}, "method": {"name": "HSE06 supercell at one k-point, with the atoms held where r²SCAN+rVV10 left them after a search in PBEsol, and corrected for its size", "program": "VASP 6.6.1, with our DFT code for the band gap and the permittivities, our DFT code for the step to the valence-band top, and pydefect 0.10.1 for the correction", "known_error": "Seven anion vacancies' levels were 0.5 eV from measured ones on average. Any check of this hybrid's levels against measurement, here or in the notes, used r²SCAN's step from the supercell's highest filled level to the valence-band top. None was repeated with the hybrid's own step, which is used here. That step is calculated in our DFT code, and is taken to be the same in VASP."}, "notes": ["Charges from +2 to −2 were calculated, in a supercell of 48 atoms whose images lie 11.1 Å apart. There, at one mean-value k-point, away from Γ, VASP relaxed 13 defect structures with PBEsol, and then, with r²SCAN+rVV10, the best at each charge that the defect held. A relaxation stops, often at its first step in the second functional, once it is predicted to gain under 4 meV more in the first or 8 meV in the second, and that gain is counted. One that runs out of steps may have up to 50 meV left. The size correction (after Kumagai and Oba) uses a static permittivity of 12.0 to 12.6 by axis.", "Only the nearest neighbours are listed, so longer bonds may be left out.", "The remaining notes are on the crystal's structure and ground state.", "r²SCAN+rVV10 puts Cu's and Ag's filled d levels too high, so such a compound's gap is typically 0.6 to 1.1 eV too narrow, and can close.", "With spin–orbit coupling a gap in r²SCAN+rVV10 is usually too narrow, so it needn't be nearer the real one than the gap without."], "caution": "Some of these results are doubtful; see the notes after them.", "structure": {"cell": {"a": 8.38, "b": 11.56, "c": 5.911, "beta": 134.21}, "sites": [["Ag", "2a", 0, 0, 0], ["Cu", "2b", 0, 0.7792, 0.5], ["Ga", "2a", 0, 0.5096, 0], ["Ga", "2b", 0, 0.2717, 0.5], ["Te", "4c", 0.2378, 0.6477, 0.9853], ["Se", "4c", 0.2315, 0.3855, 0.466]], "relaxed_in": "r²SCAN+rVV10", "starting_structure": "a calculated one from the Materials Project"}, "values": {"host_band_gap_eV": 1.19, "stable_charges": null, "transition_levels": [{"charges": "+2/0", "above_valence_band_eV": null, "below_conduction_band_eV": null}, {"charges": "0/-1", "above_valence_band_eV": null, "below_conduction_band_eV": null}, {"charges": "-1/-2", "above_valence_band_eV": 0.98, "below_conduction_band_eV": 0.22}]}, "ground_state": {"method": "r²SCAN+rVV10", "program": "our DFT code", "energy_above_hull_meV_per_atom": 34, "magnetic_order": "none"}, "notes_on_the_results": {"notes": ["VASP then ran HSE06 on five of the defect's structures and on the perfect cell, with the atoms held. Those are the states that were stable in r²SCAN or might become so, and the hybrid hasn't tested any other charge. The valence-band top is the perfect cell's highest level, moved by HSE06's own step from its k-point to the true top, and the gap of 1.2 eV is HSE06's by our DFT code. These values leave out spin–orbit coupling, which narrows the ground state's gap by 0.12 eV. The step from the perfect cell's highest filled level to the valence-band top is 0.20 eV, by two HSE06 runs in our DFT code on r²SCAN+rVV10's structures: the perfect supercell at its one k-point, and the crystal's own cell on a k-mesh. Having only one k-point shifts that level, usually downwards through the exact exchange, and counting the step from it cancels that error.", "The study in r²SCAN has these doubts. The closed shell at a charge of 0 came out unstable beside a stable open one, from whose structure it wasn't started. So a lower form or spin of it may have been missed, and its energy and levels aren't settled. That charge may be the lowest in mid-gap, so the energy there isn't settled. The hybrid ran only on its structures, so a level beside a charge of 0 isn't settled here either.", "As the Fermi level rises through the gap, the defect's charge seems to go from +2 to 0, then −1, then −2. (−1/−2) lies 0.98 eV above the valence-band top and 0.22 eV below the conduction-band bottom.", "At a charge of +2, one Ga atom nearby moves 1.0 Å away from the site, and then has 2 Se at 2.39 to 2.41 Å, 1 Te at 2.57 Å and 1 Ag at 2.81 Å, while one other Ga atom moves 0.6 Å away from the site. At a charge of 0, one Ag atom nearby moves 1.4 Å towards the site, and then has 2 Ga at 2.64 to 2.68 Å, 1 Te at 3.06 Å and 2 Se at 3.09 to 3.17 Å. At a charge of −1, with one unpaired electron and 54% of the atoms' spin on two Ga, one Se and one Ag, one Ag atom nearby moves 1.3 Å towards the site, and then has 2 Ga at 2.58 to 2.70 Å, 1 Te at 3.03 Å and 1 Se at 3.08 Å. At a charge of −2, one Ag atom nearby moves 1.4 Å towards the site, and then has 2 Ga at 2.57 to 2.86 Å, 1 Cu at 2.84 Å, 1 Se at 2.96 Å and 1 Te at 3.02 Å.", "That near the valence-band top, and at so high a charge, (+2/0) may not lie in the gap at all, given the error of the correction for the cell's size. That near the conduction-band bottom, and at so high a charge, (−1/−2) may not lie in the gap at all, given the error of the correction for the cell's size.", "Separate calculations, on this crystal or similar ones, suggest that, at a charge of 0, the vacancy may have a lower structure than this search found, in which an atom of another element has left its own site for the empty one. So the values that this is estimated to change most aren't given, and others may be off by some tenths of an eV. The other values and notes are for the structures that were found, which may persist behind a barrier that wasn't calculated."]}, "run_times": {"this_property": ["Our DFT code, r²SCAN single point, 2 runs (8 atoms): 11 s (48 k-points) and 45 s (200 k-points) on 4 vCPUs (Intel Xeon).", "Our DFT code, r²SCAN single point with band energies, 3 runs (8 atoms): from 13 s (112 k-points, bands at 4 k-points) to 39 s (120 k-points, bands at 180 k-points) on 4 vCPUs, summing to 75 s.", "Our DFT code, HSE06 single point with band energies (8 atoms, 75 k-points, bands at 2 k-points): 1.9 min on 16 vCPUs (Intel Xeon 6975P-C).", "Our DFT code, r²SCAN DFPT Γ-point phonons, permittivity and Born charges with their ground state (8 atoms, 200 k-points, further k-points of its own for the field's response): 2.9 min on 16 vCPUs (AMD EPYC).", "pydefect, finite-size charge corrections, 18 runs: 1 to 3 s each on 4 vCPUs, summing to 38 s.", "Our DFT code, HSE06 single point of the perfect supercell for the step to the valence-band top (48 atoms, 1 k-point): 45 s on 16 vCPUs (Intel Xeon).", "Our DFT code, HSE06 single point with band edges for the step to the valence-band top (8 atoms, 125 k-points): 56 s on 16 vCPUs (Intel Xeon).", "Its runs, timed or not, include those on the perfect crystal, and the semilocal search for the defect's structures."]}}